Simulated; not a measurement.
{"formula": "Li2MnSiS4", "space_group": "Pna2_1", "property": "electric field gradients and quadrupole couplings", "method": {"name": "r²SCAN", "program": "dft", "known_error": "In our tests on 74 crystals, none a known magnet or with a U, 83 quadrupole couplings lay typically 10% from the measured ones, but small ones can be far off, and in four salts with nearly degenerate d orbitals Fe's Mössbauer splittings were mostly 1.6 to 3 times too large."}, "notes": ["The gradients are for atoms at rest. Vzz is the tensor's principal value of largest size. A coupling is the size of eQVzz/h, for the isotope's tabulated quadrupole moment Q (Stone, IAEA, INDC(NDS)-0833, 2021). A site's number counts its element's sites in the structure's order.", "The gradients are those of the magnetic state, whose order, uneven filling of the orbitals or slight distortion can give a site a gradient or an asymmetry that the structure's symmetry forbids. Where it makes a site's atoms differ, the largest is given. An NQR line leaves out the hyperfine field of that order, which would split it.", "The remaining notes are on the crystal's structure and ground state.", "r²SCAN can choose the wrong magnetic order, or give one to a crystal that really has none."], "caution": "Some of these results are doubtful; see the notes after them.", "structure": {"cell": {"a": 13.192, "b": 7.808, "c": 6.246}, "sites": [["Li", "4a", 0.0764, 0.2435, 0], ["Li", "4a", 0.1611, 0.999, 0.4941], ["Mn", "4a", 0.1617, 0.49, 0.4926], ["Si", "4a", 0.089, 0.7433, 0.9934], ["S", "4a", 0.0634, 0.2456, 0.6064], ["S", "4a", 0.093, 0.7441, 0.652], ["S", "4a", 0.1625, 0.5171, 0.1055], ["S", "4a", 0.1628, 0.9693, 0.1064]], "relaxed_in": "r²SCAN", "starting_structure": "a guess, made by putting other elements into another crystal's structure, and relaxing or resizing it with learned potentials"}, "values": {"sites": {"Li1": {"Vzz_1e21_V_per_m2": 0.054, "asymmetry": 0.48, "isotope": "7Li", "quadrupole_coupling_size_MHz": 0.053, "highest_NQR_line_MHz": 0.027}, "Li2": {"Vzz_1e21_V_per_m2": -0.024, "asymmetry": 0.9, "isotope": "7Li", "quadrupole_coupling_size_MHz": 0.024, "highest_NQR_line_MHz": 0.013}, "Mn": {"Vzz_1e21_V_per_m2": -1.28, "asymmetry": 0.49, "Vzz_axis": "at 82° to its shortest bond (to S)", "isotope": "55Mn", "quadrupole_coupling_size_MHz": 10.2, "highest_NQR_line_MHz": 2.94}, "Si": {"Vzz_1e21_V_per_m2": 0.24, "asymmetry": 0.57}, "S1": {"Vzz_1e21_V_per_m2": 11.1, "asymmetry": 0.33, "isotope": "33S", "quadrupole_coupling_size_MHz": 18.6, "highest_NQR_line_MHz": 9.47}, "S2": {"Vzz_1e21_V_per_m2": 11.4, "asymmetry": 0.33, "isotope": "33S", "quadrupole_coupling_size_MHz": 19.2, "highest_NQR_line_MHz": 9.76}, "S3": {"Vzz_1e21_V_per_m2": 11.1, "asymmetry": 0.36, "isotope": "33S", "quadrupole_coupling_size_MHz": 18.6, "highest_NQR_line_MHz": 9.52}, "S4": {"Vzz_1e21_V_per_m2": 11.1, "asymmetry": 0.39, "isotope": "33S", "quadrupole_coupling_size_MHz": 18.6, "highest_NQR_line_MHz": 9.51}}}, "ground_state": {"method": "r²SCAN", "program": "dft", "energy_above_hull_meV_per_atom": 0, "magnetic_order": "antiferromagnetic"}, "notes_on_the_results": {"notes": ["By Löwdin's projections, Mn's d orbitals hold 5.33 electrons, and dxy + dx²−y² − (dxz + dyz)/2 − dz² is −0.03, with z along the axis of Vzz. These counts move charge from anions to cations, so they compare only between sites with like neighbours, and to about 0.03 electron. A positive imbalance makes Vzz more positive, but uneven p orbitals, which aren't counted, often outweigh it.", "Where the asymmetry is near 1, Vzz's sign and axis say little.", "The remaining notes are on the crystal's structure and ground state.", "Without a U, the gap in r²SCAN of a compound with moments on an open d shell can be several times too narrow."]}, "run_times": {"this_property": ["r²SCAN single point with electric field gradients (64 atoms, 32 k-points, spin-polarised): 4.0 min on 16 vCPUs (Intel Xeon).", "r²SCAN single point (64 atoms, 32 k-points, spin-polarised): 3.0 min on 16 vCPUs (AMD EPYC).", "Together these used 1.9 vCPU-hours."]}}